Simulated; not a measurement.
{"material": "amorphous Al₀.₅Hf₀.₅O₁.₂₇N₀.₃₂ on GaN", "family": "amorphous insulators on GaN and silicon carbide", "design": {"channel": "GaN", "host": "Al", "guest": "Hf", "share": 0.5, "nitrogen": 0.2}, "what": "one periodic stack of amorphous Al₀.₅Hf₀.₅O₁.₂₇N₀.₃₂ and GaN(0001), with two interfaces", "formula": "Al23Ga120Hf23H18N137O64", "method": "Quenched from the melt with the learned potential PET-MAD, and partly relaxed in r²SCAN with the channel's inner planes held. The barriers use this stack's line-up, HSE06 edges for the channel, and dielectric-dependent PBE0 edges for the vibrating glass. The channel is two mirrored halves, whose backs are capped with hydrogen and face each other across a gap.", "check_against_measurements": {"summary": "Barriers for holes were compared with 18 photoemission values from three groups, mostly of simple oxides on GaN. A change of insulator within one group's values was 0.63 eV off, against 1.03 eV for predicting no change, but among the metal oxides alone it was hardly better than predicting no change. Barriers for electrons failed the same check (1.6 eV off, no better than no change), and oxynitrides, the interface's own dipole and the other properties are unchecked.", "properties": {"barrier for holes": {"bar": "missed, with an error in a change of 0.63 eV, where 0.5 was allowed and predicting no change gives 1.03", "least_change_taken_as_resolved": "0.65 eV"}}, "failed": {"barrier for electrons": "an error in a change of 1.63 eV, against a bar of 0.50 and 1.60 for predicting no change"}}, "known_limit": "Against 12 measured cases on GaN and SiC, ten of this method's conduction edges were within about 0.8 eV, as often high as low. MgO's was about 3 eV too low, and that of an oxide of Al and Ti 1.5 eV too high. So a change in the barrier for electrons between insulators was no better than predicting none.", "caveats": ["By our own rule, a cell is partly crystallised if its cations' strongest Bragg peak is over half a perfect crystal's. Glassy ones have 0.15 to 0.4 of it, and some lie between.", "The hybrid's gaps of these glasses can miss those of real films by about 2 eV either way. Silica's is 9.9 eV against a measured 8.9 (Afanas'ev and Stesmans, 2000), and MgO's barriers on GaN are 2.3 eV for holes and 0.1 for electrons, against a measured 1.2 and 2.8 (Supardan and colleagues, 2019)."], "against_photoemission": "This very pair wasn't compared. In the check's Al₂O₃ on GaN, the insulator's conduction edge over the channel's valence edge is 0.13 eV above the median of 3 series of measurements (whose values span 0.8 eV), and the barrier for holes is within 0.1 eV of the median of 2 series of measurements (whose values span 0.8 eV). In the check's Al₀.₆₄Ti₀.₃₆O₁.₆₈ on GaN, the insulator's conduction edge over the channel's valence edge is 1.55 eV above one group's measured value, and the barrier for holes is 0.66 eV above one group's measured value. In the check's HfO₂ on GaN, the barrier for holes is 0.31 eV above the median of 2 series of measurements (whose values span 1.3 eV). Nitrogen moves the valence edge, and this design may miss by another amount.", "quench_ps": 13.8, "partly_crystallised": false, "strongest_bragg_peak_of_the_cations": 0.223, "barriers_ev": {"electrons": 1.794, "holes": 0.567}, "r2scan_gap_at_one_k_point_ev": 1.486, "largest_force_left_ev_angstrom": 0.117, "structure_from_learned_potential": {"lattice_angstrom": [[9.567, 5.524, 0.0], [-9.567, 5.524, 0.0], [0.0, 0.0, 46.039]], "sites_fractional": [["Ga", 0.995, 0.503, 0.6103], ["Ga", 0.1664, 0.8383, 0.6087], ["Ga", 0.9993, 0.9976, 0.6061], ["Ga", 0.1645, 0.33, 0.6097], ["Ga", 0.332, 0.6631, 0.6091], ["Ga", 0.335, 0.1669, 0.6125], ["Ga", 0.494, 0.497, 0.6102], ["Ga", 0.6629, 0.8272, 0.6034], ["Ga", 0.4964, 0.9905, 0.6098], ["Ga", 0.6592, 0.328, 0.6094], ["Ga", 0.8254, 0.6609, 0.6086], ["Ga", 0.8273, 0.159, 0.6095], ["N", 0.1647, 0.6675, 0.5966], ["N", 0.3337, 0.0013, 0.5956], ["N", 0.1696, 0.1677, 0.5954], ["N", 0.3276, 0.4958, 0.5954], ["N", 0.4936, 0.8264, 0.5936], ["N", 0.4953, 0.3317, 0.5955], ["N", 0.6606, 0.6583, 0.5937], ["N", 0.8325, 0.9981, 0.5938], ["N", 0.6647, 0.1634, 0.5958], ["N", 0.8275, 0.4944, 0.5959], ["N", 0.995, 0.8267, 0.5952], ["N", 0.9958, 0.3327, 0.5982], ["Ga", 0.1667, 0.667, 0.5534], ["Ga", 0.3339, 0.0012, 0.5534], ["Ga", 0.169, 0.1679, 0.5531], ["Ga", 0.3332, 0.4996, 0.5531], ["Ga", 0.498, 0.8328, 0.552], ["Ga", 0.4988, 0.3328, 0.5534], ["Ga", 0.6657, 0.6642, 0.552], ["Ga", 0.8339, 0.0008, 0.5518], ["Ga", 0.6663, 0.1663, 0.5533], ["Ga", 0.8323, 0.4987, 0.5532], ["Ga", 0.9994, 0.8319, 0.5526], ["Ga", 0.9996, 0.3334, 0.5538], ["N", 0.0, 0.5, 0.5391], ["N", 0.1667, 0.8333, 0.5391], ["N", 0.0, 0.0, 0.5391], ["N", 0.1667, 0.3333, 0.5391], ["N", 0.3333, 0.6667, 0.5391], ["N", 0.3333, 0.1667, 0.5391], ["N", 0.5, 0.5, 0.5391], ["N", 0.6667, 0.8333, 0.5391], ["N", 0.5, 0.0, 0.5391], ["N", 0.6667, 0.3333, 0.5391], ["N", 0.8333, 0.6667, 0.5391], ["N", 0.8333, 0.1667, 0.5391], ["Ga", 0.0, 0.5, 0.4966], ["Ga", 0.1667, 0.8333, 0.4966], ["Ga", 0.0, 0.0, 0.4966], ["Ga", 0.1667, 0.3333, 0.4966], ["Ga", 0.3333, 0.6667, 0.4966], ["Ga", 0.3333, 0.1667, 0.4966], ["Ga", 0.5, 0.5, 0.4966], ["Ga", 0.6667, 0.8333, 0.4966], ["Ga", 0.5, 0.0, 0.4966], ["Ga", 0.6667, 0.3333, 0.4966], ["Ga", 0.8333, 0.6667, 0.4966], ["Ga", 0.8333, 0.1667, 0.4966], ["N", 0.1667, 0.6667, 0.4827], ["N", 0.3333, 1.0, 0.4827], ["N", 0.1667, 0.1667, 0.4827], ["N", 0.3333, 0.5, 0.4827], ["N", 0.5, 0.8333, 0.4827], ["N", 0.5, 0.3333, 0.4827], ["N", 0.6667, 0.6667, 0.4827], ["N", 0.8333, 1.0, 0.4827], ["N", 0.6667, 0.1667, 0.4827], ["N", 0.8333, 0.5, 0.4827], ["N", 0.0, 0.8333, 0.4827], ["N", 1.0, 0.3333, 0.4827], ["Ga", 0.1667, 0.6667, 0.4402], ["Ga", 0.3333, 1.0, 0.4402], ["Ga", 0.1667, 0.1667, 0.4402], ["Ga", 0.3333, 0.5, 0.4402], ["Ga", 0.5, 0.8333, 0.4402], ["Ga", 0.5, 0.3333, 0.4402], ["Ga", 0.6667, 0.6667, 0.4402], ["Ga", 0.8333, 1.0, 0.4402], ["Ga", 0.6667, 0.1667, 0.4402], ["Ga", 0.8333, 0.5, 0.4402], ["Ga", 0.0, 0.8333, 0.4402], ["Ga", 1.0, 0.3333, 0.4402], ["N", 0.0, 0.5, 0.4263], ["N", 0.1667, 0.8333, 0.4263], ["N", 0.0, 0.0, 0.4263], ["N", 0.1667, 0.3333, 0.4263], ["N", 0.3333, 0.6667, 0.4263], ["N", 0.3333, 0.1667, 0.4263], ["N", 0.5, 0.5, 0.4263], ["N", 0.6667, 0.8333, 0.4263], ["N", 0.5, 0.0, 0.4263], ["N", 0.6667, 0.3333, 0.4263], ["N", 0.8333, 0.6667, 0.4263], ["N", 0.8333, 0.1667, 0.4263], ["Ga", 0.0, 0.5, 0.3838], ["Ga", 0.1667, 0.8333, 0.3838], ["Ga", 0.0, 0.0, 0.3838], ["Ga", 0.1667, 0.3333, 0.3838], ["Ga", 0.3333, 0.6667, 0.3838], ["Ga", 0.3333, 0.1667, 0.3838], ["Ga", 0.5, 0.5, 0.3838], ["Ga", 0.6667, 0.8333, 0.3838], ["Ga", 0.5, 0.0, 0.3838], ["Ga", 0.6667, 0.3333, 0.3838], ["Ga", 0.8333, 0.6667, 0.3838], ["Ga", 0.8333, 0.1667, 0.3838], ["N", 0.1667, 0.6667, 0.3699], ["N", 0.3333, 1.0, 0.3699], ["N", 0.1667, 0.1667, 0.3699], ["N", 0.3333, 0.5, 0.3699], ["N", 0.5, 0.8333, 0.3699], ["N", 0.5, 0.3333, 0.3699], ["N", 0.6667, 0.6667, 0.3699], ["N", 0.8333, 1.0, 0.3699], ["N", 0.6667, 0.1667, 0.3699], ["N", 0.8333, 0.5, 0.3699], ["N", 0.0, 0.8333, 0.3699], ["N", 1.0, 0.3333, 0.3699], ["H", 0.3333, 1.0, 0.3477], ["H", 0.1667, 0.1667, 0.3477], ["H", 0.3333, 0.5, 0.3477], ["H", 0.5, 0.8333, 0.3477], ["H", 0.6667, 0.6667, 0.3477], ["H", 0.6667, 0.1667, 0.3477], ["H", 0.8333, 0.5, 0.3477], ["H", 0.0, 0.8333, 0.3477], ["H", 1.0, 0.3333, 0.3477], ["Ga", 0.0039, 0.4984, 0.9998], ["Ga", 0.1664, 0.8295, 0.0032], ["Ga", 0.0044, 0.0033, 0.9997], ["Ga", 0.1674, 0.3284, 0.9986], ["Ga", 0.3359, 0.6645, 0.0018], ["Ga", 0.3306, 0.1636, 0.9985], ["Ga", 0.5028, 0.499, 1.0], ["Ga", 0.668, 0.8305, 0.9999], ["Ga", 0.4965, 0.9938, 0.9986], ["Ga", 0.6649, 0.3294, 0.0004], ["Ga", 0.8353, 0.6654, 0.0002], ["Ga", 0.8294, 0.1624, 0.0017], ["N", 0.1682, 0.6628, 0.0152], ["N", 0.3343, 0.0001, 0.0142], ["N", 0.1686, 0.1671, 0.0141], ["N", 0.333, 0.4946, 0.0134], ["N", 0.5013, 0.8317, 0.0143], ["N", 0.4983, 0.3301, 0.0135], ["N", 0.6675, 0.6642, 0.0144], ["N", 0.8349, 0.9975, 0.014], ["N", 0.6622, 0.1619, 0.0142], ["N", 0.8352, 0.4961, 0.013], ["N", 0.0, 0.8348, 0.0139], ["N", 0.001, 0.3296, 0.0128], ["Ga", 0.1669, 0.6659, 0.0572], ["Ga", 0.3346, 0.0011, 0.0563], ["Ga", 0.1673, 0.167, 0.0564], ["Ga", 0.3333, 0.4987, 0.0563], ["Ga", 0.5006, 0.8339, 0.0565], ["Ga", 0.4994, 0.3326, 0.0561], ["Ga", 0.6666, 0.6664, 0.0565], ["Ga", 0.8336, 0.9993, 0.0564], ["Ga", 0.6655, 0.1657, 0.0565], ["Ga", 0.8336, 0.4994, 0.0561], ["Ga", 0.9996, 0.834, 0.0565], ["Ga", 0.0007, 0.3331, 0.056], ["N", 0.0, 0.5, 0.0703], ["N", 0.1667, 0.8333, 0.0703], ["N", 0.0, 0.0, 0.0703], ["N", 0.1667, 0.3333, 0.0703], ["N", 0.3333, 0.6667, 0.0703], ["N", 0.3333, 0.1667, 0.0703], ["N", 0.5, 0.5, 0.0703], ["N", 0.6667, 0.8333, 0.0703], ["N", 0.5, 0.0, 0.0703], ["N", 0.6667, 0.3333, 0.0703], ["N", 0.8333, 0.6667, 0.0703], ["N", 0.8333, 0.1667, 0.0703], ["Ga", 0.0, 0.5, 0.1128], ["Ga", 0.1667, 0.8333, 0.1128], ["Ga", 0.0, 0.0, 0.1128], ["Ga", 0.1667, 0.3333, 0.1128], ["Ga", 0.3333, 0.6667, 0.1128], ["Ga", 0.3333, 0.1667, 0.1128], ["Ga", 0.5, 0.5, 0.1128], ["Ga", 0.6667, 0.8333, 0.1128], ["Ga", 0.5, 0.0, 0.1128], ["Ga", 0.6667, 0.3333, 0.1128], ["Ga", 0.8333, 0.6667, 0.1128], ["Ga", 0.8333, 0.1667, 0.1128], ["N", 0.1667, 0.6667, 0.1267], ["N", 0.3333, 1.0, 0.1267], ["N", 0.1667, 0.1667, 0.1267], ["N", 0.3333, 0.5, 0.1267], ["N", 0.5, 0.8333, 0.1267], ["N", 0.5, 0.3333, 0.1267], ["N", 0.6667, 0.6667, 0.1267], ["N", 0.8333, 1.0, 0.1267], ["N", 0.6667, 0.1667, 0.1267], ["N", 0.8333, 0.5, 0.1267], ["N", 0.0, 0.8333, 0.1267], ["N", 1.0, 0.3333, 0.1267], ["Ga", 0.1667, 0.6667, 0.1692], ["Ga", 0.3333, 1.0, 0.1692], ["Ga", 0.1667, 0.1667, 0.1692], ["Ga", 0.3333, 0.5, 0.1692], ["Ga", 0.5, 0.8333, 0.1692], ["Ga", 0.5, 0.3333, 0.1692], ["Ga", 0.6667, 0.6667, 0.1692], ["Ga", 0.8333, 1.0, 0.1692], ["Ga", 0.6667, 0.1667, 0.1692], ["Ga", 0.8333, 0.5, 0.1692], ["Ga", 0.0, 0.8333, 0.1692], ["Ga", 1.0, 0.3333, 0.1692], ["N", 0.0, 0.5, 0.1831], ["N", 0.1667, 0.8333, 0.1831], ["N", 0.0, 0.0, 0.1831], ["N", 0.1667, 0.3333, 0.1831], ["N", 0.3333, 0.6667, 0.1831], ["N", 0.3333, 0.1667, 0.1831], ["N", 0.5, 0.5, 0.1831], ["N", 0.6667, 0.8333, 0.1831], ["N", 0.5, 0.0, 0.1831], ["N", 0.6667, 0.3333, 0.1831], ["N", 0.8333, 0.6667, 0.1831], ["N", 0.8333, 0.1667, 0.1831], ["Ga", 0.0, 0.5, 0.2257], ["Ga", 0.1667, 0.8333, 0.2257], ["Ga", 0.0, 0.0, 0.2257], ["Ga", 0.1667, 0.3333, 0.2257], ["Ga", 0.3333, 0.6667, 0.2257], ["Ga", 0.3333, 0.1667, 0.2257], ["Ga", 0.5, 0.5, 0.2257], ["Ga", 0.6667, 0.8333, 0.2257], ["Ga", 0.5, 0.0, 0.2257], ["Ga", 0.6667, 0.3333, 0.2257], ["Ga", 0.8333, 0.6667, 0.2257], ["Ga", 0.8333, 0.1667, 0.2257], ["N", 0.1667, 0.6667, 0.2396], ["N", 0.3333, 1.0, 0.2396], ["N", 0.1667, 0.1667, 0.2396], ["N", 0.3333, 0.5, 0.2396], ["N", 0.5, 0.8333, 0.2396], ["N", 0.5, 0.3333, 0.2396], ["N", 0.6667, 0.6667, 0.2396], ["N", 0.8333, 1.0, 0.2396], ["N", 0.6667, 0.1667, 0.2396], ["N", 0.8333, 0.5, 0.2396], ["N", 0.0, 0.8333, 0.2396], ["N", 1.0, 0.3333, 0.2396], ["H", 0.3333, 1.0, 0.2617], ["H", 0.1667, 0.1667, 0.2617], ["H", 0.3333, 0.5, 0.2617], ["H", 0.5, 0.8333, 0.2617], ["H", 0.6667, 0.6667, 0.2617], ["H", 0.6667, 0.1667, 0.2617], ["H", 0.8333, 0.5, 0.2617], ["H", 0.0, 0.8333, 0.2617], ["H", 1.0, 0.3333, 0.2617], ["O", 0.266, 0.9801, 0.7232], ["O", 0.4393, 0.2964, 0.7505], ["N", 0.2044, 0.7272, 0.7604], ["O", 0.3472, 0.6615, 0.7997], ["N", 0.4405, 0.8767, 0.8792], ["Al", 0.5033, 0.1274, 0.6641], ["O", 0.0314, 0.8015, 0.8555], ["O", 0.8208, 0.1112, 0.6501], ["O", 0.1751, 0.8274, 0.9636], ["O", 0.7673, 0.3013, 0.9001], ["O", 0.1636, 0.5262, 0.6984], ["Al", 0.6711, 0.414, 0.8225], ["N", 0.3483, 0.1599, 0.6555], ["O", 0.9348, 0.6315, 0.905], ["Al", 0.3703, 0.0937, 0.8262], ["O", 0.8435, 0.4049, 0.7005], ["Hf", 0.1672, 0.6884, 0.6705], ["Al", 0.8505, 0.16, 0.8244], ["Hf", 0.8533, 0.0189, 0.9362], ["O", 0.1822, 0.3385, 0.9555], ["Al", 0.4946, 0.4606, 0.7294], ["O", 0.7768, 0.1927, 0.7951], ["O", 0.5727, 0.8467, 0.7751], ["O", 0.3447, 0.6467, 0.9609], ["O", 0.9664, 0.1034, 0.8088], ["O", 0.5614, 0.7138, 0.9067], ["O", 0.5317, 0.7574, 0.8386], ["O", 0.6899, 0.8953, 0.694], ["Al", 0.3776, 0.9971, 0.8894], ["Hf", 0.9445, 0.9319, 0.7816], ["O", 0.6527, 0.8182, 0.6431], ["O", 0.0278, 0.0125, 0.6453], ["Hf", 0.3525, 0.7604, 0.8443], ["Al", 0.7858, 0.4724, 0.8924], ["O", 0.9289, 0.3112, 0.851], ["Hf", 0.3922, 0.8551, 0.7778], ["Hf", 0.0954, 0.6791, 0.9302], ["N", 0.3146, 0.901, 0.8191], ["O", 0.4861, 0.6301, 0.7021], ["Al", 0.655, 0.9625, 0.6622], ["O", 0.1543, 0.3207, 0.652], ["O", 0.6216, 0.3088, 0.6493], ["N", 0.4779, 0.4956, 0.6517], ["Hf", 0.697, 0.6667, 0.9355], ["Hf", 0.6521, 0.1536, 0.9361], ["O", 0.7993, 0.1434, 0.9618], ["O", 0.7863, 0.8076, 0.8628], ["O", 0.3417, 0.3225, 0.9086], ["O", 0.9313, 0.1775, 0.9092], ["Hf", 0.4889, 0.3267, 0.9349], ["Hf", 0.5543, 0.667, 0.7988], ["Al", 0.5008, 0.3544, 0.6684], ["Al", 0.194, 0.4982, 0.9449], ["Al", 0.116, 0.7774, 0.8255], ["O", 0.6683, 0.9915, 0.9133], ["Hf", 0.256, 0.2294, 0.87], ["N", 0.313, 0.1522, 0.9567], ["O", 0.9918, 0.7971, 0.8038], ["O", 0.756, 0.0638, 0.8566], ["Al", 0.5343, 0.2364, 0.7717], ["O", 0.8209, 0.914, 0.7449], ["N", 0.6136, 0.5421, 0.8171], ["Al", 0.1291, 0.7998, 0.7357], ["O", 0.8192, 0.4653, 0.8012], ["O", 0.1401, 0.6259, 0.8403], ["O", 0.8393, 0.6662, 0.9607], ["Al", 0.166, 0.0108, 0.6656], ["O", 0.6411, 0.3023, 0.9597], ["N", 0.6673, 0.8252, 0.9588], ["O", 0.0236, 0.0586, 0.9596], ["O", 0.7647, 0.4971, 0.8557], ["Al", 0.0962, 0.4409, 0.8408], ["Al", 0.8456, 0.2123, 0.882], ["Al", 0.4446, 0.019, 0.7258], ["N", 0.1123, 0.0892, 0.897], ["O", 0.1937, 0.5875, 0.9132], ["Hf", 0.0265, 0.8805, 0.8936], ["O", 0.5304, 0.2388, 0.8106], ["Hf", 0.2379, 0.1529, 0.7306], ["O", 0.4589, 0.8687, 0.7291], ["O", 0.0517, 0.5156, 0.9604], ["O", 0.5514, 0.6108, 0.7537], ["Hf", 0.6413, 0.8644, 0.8742], ["O", 0.3062, 0.6357, 0.6498], ["N", 0.5097, 0.9802, 0.6499], ["O", 0.9939, 0.5571, 0.6503], ["O", 0.9839, 0.4243, 0.7517], ["O", 0.1294, 0.1165, 0.7661], ["N", 0.6229, 0.4582, 0.7006], ["Hf", 0.5006, 0.8085, 0.9369], ["O", 0.7639, 0.8082, 0.8024], ["Hf", 0.1778, 0.5291, 0.7721], ["O", 0.5255, 0.4972, 0.9593], ["Hf", 0.8575, 0.584, 0.6842], ["O", 0.8553, 0.8488, 0.9173], ["Al", 0.6708, 0.3248, 0.7151], ["O", 0.9825, 0.2473, 0.7062], ["N", 0.0775, 0.0444, 0.6988], ["Al", 0.9292, 0.8924, 0.7185], ["Hf", 0.3097, 0.4866, 0.6778], ["O", 0.2588, 0.4057, 0.7694], ["N", 0.5447, 0.157, 0.7019], ["O", 0.8141, 0.739, 0.6998], ["O", 0.1727, 0.8604, 0.6503], ["Al", 0.1788, 0.1832, 0.9361], ["Al", 0.9932, 0.4047, 0.714], ["O", 0.2524, 0.1576, 0.8221], ["Hf", 0.6042, 0.8065, 0.734], ["N", 0.2066, 0.3584, 0.8455], ["Al", 0.8384, 0.3526, 0.778], ["O", 0.6526, 0.4841, 0.9116], ["O", 0.6947, 0.3175, 0.7531], ["Hf", 0.6473, 0.6837, 0.6727], ["O", 0.3693, 0.1144, 0.8639], ["N", 0.4762, 0.9764, 0.9565], ["O", 0.0644, 0.4012, 0.8032], ["O", 0.7884, 0.6423, 0.6483], ["N", 0.0503, 0.7033, 0.702], ["O", 0.328, 0.3482, 0.7073], ["Al", 0.3097, 0.9848, 0.9457], ["O", 0.4804, 0.1402, 0.9144], ["Hf", 0.8128, 0.6973, 0.8335], ["Hf", 0.169, 0.2666, 0.8035], ["Hf", 0.9983, 0.1534, 0.6729], ["O", 0.4541, 0.0569, 0.7644], ["O", 0.0102, 0.8518, 0.7472], ["N", 0.2106, 0.8892, 0.9106]]}, "structure_after_r2scan": {"lattice_angstrom": [[9.567, 5.524, 0.0], [-9.567, 5.524, 0.0], [0.0, 0.0, 46.039]], "sites_fractional": [["Ga", 0.9986, 0.5078, 0.6111], ["Ga", 0.1696, 0.8421, 0.6092], ["Ga", 0.0021, 0.0012, 0.6069], ["Ga", 0.1679, 0.3335, 0.6105], ["Ga", 0.3348, 0.6665, 0.6096], ["Ga", 0.3395, 0.1712, 0.6129], ["Ga", 0.4977, 0.5014, 0.6108], ["Ga", 0.6657, 0.8309, 0.6039], ["Ga", 0.4999, 0.9947, 0.6106], ["Ga", 0.663, 0.3317, 0.6098], ["Ga", 0.8284, 0.6646, 0.609], ["Ga", 0.8313, 0.1634, 0.6097], ["N", 0.1678, 0.6712, 0.5968], ["N", 0.337, 0.0047, 0.5959], ["N", 0.1725, 0.1712, 0.5957], ["N", 0.3303, 0.4991, 0.5958], ["N", 0.4964, 0.83, 0.594], ["N", 0.4992, 0.3358, 0.5958], ["N", 0.6639, 0.6625, 0.594], ["N", 0.8355, 0.0016, 0.594], ["N", 0.6681, 0.1671, 0.5959], ["N", 0.8311, 0.4984, 0.5962], ["N", 0.998, 0.8305, 0.5955], ["N", 0.9996, 0.337, 0.5984], ["Ga", 0.1671, 0.6676, 0.5536], ["Ga", 0.3345, 0.0017, 0.5536], ["Ga", 0.1694, 0.1685, 0.5534], ["Ga", 0.3333, 0.4999, 0.5534], ["Ga", 0.4982, 0.8332, 0.5523], ["Ga", 0.4991, 0.3332, 0.5537], ["Ga", 0.6659, 0.6646, 0.5523], ["Ga", 0.8343, 0.0011, 0.5521], ["Ga", 0.6666, 0.1667, 0.5535], ["Ga", 0.8326, 0.4992, 0.5534], ["Ga", 0.9997, 0.8324, 0.5529], ["Ga", 0.0002, 0.3341, 0.5541], ["N", 0.0, 0.5, 0.5391], ["N", 0.1667, 0.8333, 0.5391], ["N", 0.0, 0.0, 0.5391], ["N", 0.1667, 0.3333, 0.5391], ["N", 0.3333, 0.6667, 0.5391], ["N", 0.3333, 0.1667, 0.5391], ["N", 0.5, 0.5, 0.5391], ["N", 0.6667, 0.8333, 0.5391], ["N", 0.5, 0.0, 0.5391], ["N", 0.6667, 0.3333, 0.5391], ["N", 0.8333, 0.6667, 0.5391], ["N", 0.8333, 0.1667, 0.5391], ["Ga", 0.0, 0.5, 0.4966], ["Ga", 0.1667, 0.8333, 0.4966], ["Ga", 0.0, 0.0, 0.4966], ["Ga", 0.1667, 0.3333, 0.4966], ["Ga", 0.3333, 0.6667, 0.4966], ["Ga", 0.3333, 0.1667, 0.4966], ["Ga", 0.5, 0.5, 0.4966], ["Ga", 0.6667, 0.8333, 0.4966], ["Ga", 0.5, 0.0, 0.4966], ["Ga", 0.6667, 0.3333, 0.4966], ["Ga", 0.8333, 0.6667, 0.4966], ["Ga", 0.8333, 0.1667, 0.4966], ["N", 0.1667, 0.6667, 0.4827], ["N", 0.3333, 1.0, 0.4827], ["N", 0.1667, 0.1667, 0.4827], ["N", 0.3333, 0.5, 0.4827], ["N", 0.5, 0.8333, 0.4827], ["N", 0.5, 0.3333, 0.4827], ["N", 0.6667, 0.6667, 0.4827], ["N", 0.8333, 1.0, 0.4827], ["N", 0.6667, 0.1667, 0.4827], ["N", 0.8333, 0.5, 0.4827], ["N", 0.0, 0.8333, 0.4827], ["N", 1.0, 0.3333, 0.4827], ["Ga", 0.1667, 0.6667, 0.4402], ["Ga", 0.3333, 1.0, 0.4402], ["Ga", 0.1667, 0.1667, 0.4402], ["Ga", 0.3333, 0.5, 0.4402], ["Ga", 0.5, 0.8333, 0.4402], ["Ga", 0.5, 0.3333, 0.4402], ["Ga", 0.6667, 0.6667, 0.4402], ["Ga", 0.8333, 1.0, 0.4402], ["Ga", 0.6667, 0.1667, 0.4402], ["Ga", 0.8333, 0.5, 0.4402], ["Ga", 0.0, 0.8333, 0.4402], ["Ga", 1.0, 0.3333, 0.4402], ["N", 0.0, 0.5, 0.4263], ["N", 0.1667, 0.8333, 0.4263], ["N", 0.0, 0.0, 0.4263], ["N", 0.1667, 0.3333, 0.4263], ["N", 0.3333, 0.6667, 0.4263], ["N", 0.3333, 0.1667, 0.4263], ["N", 0.5, 0.5, 0.4263], ["N", 0.6667, 0.8333, 0.4263], ["N", 0.5, 0.0, 0.4263], ["N", 0.6667, 0.3333, 0.4263], ["N", 0.8333, 0.6667, 0.4263], ["N", 0.8333, 0.1667, 0.4263], ["Ga", 0.0, 0.5, 0.3838], ["Ga", 0.1667, 0.8333, 0.3838], ["Ga", 0.0, 0.0, 0.3838], ["Ga", 0.1667, 0.3333, 0.3838], ["Ga", 0.3333, 0.6667, 0.3838], ["Ga", 0.3333, 0.1667, 0.3838], ["Ga", 0.5, 0.5, 0.3838], ["Ga", 0.6667, 0.8333, 0.3838], ["Ga", 0.5, 0.0, 0.3838], ["Ga", 0.6667, 0.3333, 0.3838], ["Ga", 0.8333, 0.6667, 0.3838], ["Ga", 0.8333, 0.1667, 0.3838], ["N", 0.1667, 0.6667, 0.3699], ["N", 0.3333, 1.0, 0.3699], ["N", 0.1667, 0.1667, 0.3699], ["N", 0.3333, 0.5, 0.3699], ["N", 0.5, 0.8333, 0.3699], ["N", 0.5, 0.3333, 0.3699], ["N", 0.6667, 0.6667, 0.3699], ["N", 0.8333, 1.0, 0.3699], ["N", 0.6667, 0.1667, 0.3699], ["N", 0.8333, 0.5, 0.3699], ["N", 0.0, 0.8333, 0.3699], ["N", 1.0, 0.3333, 0.3699], ["H", 0.3333, 1.0, 0.3477], ["H", 0.1667, 0.1667, 0.3477], ["H", 0.3333, 0.5, 0.3477], ["H", 0.5, 0.8333, 0.3477], ["H", 0.6667, 0.6667, 0.3477], ["H", 0.6667, 0.1667, 0.3477], ["H", 0.8333, 0.5, 0.3477], ["H", 0.0, 0.8333, 0.3477], ["H", 1.0, 0.3333, 0.3477], ["Ga", 0.0043, 0.5009, 0.9997], ["Ga", 0.166, 0.8302, 0.0036], ["Ga", 0.0052, 0.005, 0.9998], ["Ga", 0.1675, 0.3307, 0.9984], ["Ga", 0.3365, 0.6674, 0.0003], ["Ga", 0.33, 0.1652, 0.9986], ["Ga", 0.5029, 0.5011, 0.9999], ["Ga", 0.6651, 0.8314, 0.9983], ["Ga", 0.4963, 0.995, 0.9977], ["Ga", 0.6648, 0.3308, 0.0004], ["Ga", 0.8352, 0.6691, 0.9998], ["Ga", 0.8289, 0.1643, 0.0022], ["N", 0.1693, 0.6641, 0.0152], ["N", 0.3345, 0.0014, 0.014], ["N", 0.1684, 0.1696, 0.0142], ["N", 0.3334, 0.4978, 0.013], ["N", 0.5006, 0.8332, 0.0138], ["N", 0.4985, 0.3322, 0.0135], ["N", 0.6673, 0.6668, 0.0141], ["N", 0.8343, 0.998, 0.0135], ["N", 0.6614, 0.1633, 0.0143], ["N", 0.8352, 0.4992, 0.0127], ["N", 0.0004, 0.8365, 0.0142], ["N", 0.001, 0.3317, 0.013], ["Ga", 0.1674, 0.666, 0.057], ["Ga", 0.3349, 0.0014, 0.0561], ["Ga", 0.1672, 0.1674, 0.0563], ["Ga", 0.3333, 0.4995, 0.0559], ["Ga", 0.5004, 0.834, 0.056], ["Ga", 0.4993, 0.3329, 0.056], ["Ga", 0.6666, 0.667, 0.0561], ["Ga", 0.8332, 0.9988, 0.056], ["Ga", 0.6648, 0.1656, 0.0564], ["Ga", 0.8336, 0.5, 0.0558], ["Ga", 0.9994, 0.8341, 0.0565], ["Ga", 0.0009, 0.3334, 0.056], ["N", 0.0, 0.5, 0.0703], ["N", 0.1667, 0.8333, 0.0703], ["N", 0.0, 0.0, 0.0703], ["N", 0.1667, 0.3333, 0.0703], ["N", 0.3333, 0.6667, 0.0703], ["N", 0.3333, 0.1667, 0.0703], ["N", 0.5, 0.5, 0.0703], ["N", 0.6667, 0.8333, 0.0703], ["N", 0.5, 0.0, 0.0703], ["N", 0.6667, 0.3333, 0.0703], ["N", 0.8333, 0.6667, 0.0703], ["N", 0.8333, 0.1667, 0.0703], ["Ga", 0.0, 0.5, 0.1128], ["Ga", 0.1667, 0.8333, 0.1128], ["Ga", 0.0, 0.0, 0.1128], ["Ga", 0.1667, 0.3333, 0.1128], ["Ga", 0.3333, 0.6667, 0.1128], ["Ga", 0.3333, 0.1667, 0.1128], ["Ga", 0.5, 0.5, 0.1128], ["Ga", 0.6667, 0.8333, 0.1128], ["Ga", 0.5, 0.0, 0.1128], ["Ga", 0.6667, 0.3333, 0.1128], ["Ga", 0.8333, 0.6667, 0.1128], ["Ga", 0.8333, 0.1667, 0.1128], ["N", 0.1667, 0.6667, 0.1267], ["N", 0.3333, 1.0, 0.1267], ["N", 0.1667, 0.1667, 0.1267], ["N", 0.3333, 0.5, 0.1267], ["N", 0.5, 0.8333, 0.1267], ["N", 0.5, 0.3333, 0.1267], ["N", 0.6667, 0.6667, 0.1267], ["N", 0.8333, 1.0, 0.1267], ["N", 0.6667, 0.1667, 0.1267], ["N", 0.8333, 0.5, 0.1267], ["N", 0.0, 0.8333, 0.1267], ["N", 1.0, 0.3333, 0.1267], ["Ga", 0.1667, 0.6667, 0.1692], ["Ga", 0.3333, 1.0, 0.1692], ["Ga", 0.1667, 0.1667, 0.1692], ["Ga", 0.3333, 0.5, 0.1692], ["Ga", 0.5, 0.8333, 0.1692], ["Ga", 0.5, 0.3333, 0.1692], ["Ga", 0.6667, 0.6667, 0.1692], ["Ga", 0.8333, 1.0, 0.1692], ["Ga", 0.6667, 0.1667, 0.1692], ["Ga", 0.8333, 0.5, 0.1692], ["Ga", 0.0, 0.8333, 0.1692], ["Ga", 1.0, 0.3333, 0.1692], ["N", 0.0, 0.5, 0.1831], ["N", 0.1667, 0.8333, 0.1831], ["N", 0.0, 0.0, 0.1831], ["N", 0.1667, 0.3333, 0.1831], ["N", 0.3333, 0.6667, 0.1831], ["N", 0.3333, 0.1667, 0.1831], ["N", 0.5, 0.5, 0.1831], ["N", 0.6667, 0.8333, 0.1831], ["N", 0.5, 0.0, 0.1831], ["N", 0.6667, 0.3333, 0.1831], ["N", 0.8333, 0.6667, 0.1831], ["N", 0.8333, 0.1667, 0.1831], ["Ga", 0.0, 0.5, 0.2257], ["Ga", 0.1667, 0.8333, 0.2257], ["Ga", 0.0, 0.0, 0.2257], ["Ga", 0.1667, 0.3333, 0.2257], ["Ga", 0.3333, 0.6667, 0.2257], ["Ga", 0.3333, 0.1667, 0.2257], ["Ga", 0.5, 0.5, 0.2257], ["Ga", 0.6667, 0.8333, 0.2257], ["Ga", 0.5, 0.0, 0.2257], ["Ga", 0.6667, 0.3333, 0.2257], ["Ga", 0.8333, 0.6667, 0.2257], ["Ga", 0.8333, 0.1667, 0.2257], ["N", 0.1667, 0.6667, 0.2396], ["N", 0.3333, 1.0, 0.2396], ["N", 0.1667, 0.1667, 0.2396], ["N", 0.3333, 0.5, 0.2396], ["N", 0.5, 0.8333, 0.2396], ["N", 0.5, 0.3333, 0.2396], ["N", 0.6667, 0.6667, 0.2396], ["N", 0.8333, 1.0, 0.2396], ["N", 0.6667, 0.1667, 0.2396], ["N", 0.8333, 0.5, 0.2396], ["N", 0.0, 0.8333, 0.2396], ["N", 1.0, 0.3333, 0.2396], ["H", 0.3333, 1.0, 0.2617], ["H", 0.1667, 0.1667, 0.2617], ["H", 0.3333, 0.5, 0.2617], ["H", 0.5, 0.8333, 0.2617], ["H", 0.6667, 0.6667, 0.2617], ["H", 0.6667, 0.1667, 0.2617], ["H", 0.8333, 0.5, 0.2617], ["H", 0.0, 0.8333, 0.2617], ["H", 1.0, 0.3333, 0.2617], ["O", 0.2777, 0.987, 0.7245], ["O", 0.4538, 0.3096, 0.7509], ["N", 0.2212, 0.7426, 0.7634], ["O", 0.372, 0.6766, 0.8005], ["N", 0.4392, 0.8737, 0.8854], ["Al", 0.512, 0.1368, 0.6651], ["O", 0.049, 0.7933, 0.8548], ["O", 0.8295, 0.12, 0.6501], ["O", 0.172, 0.8262, 0.9642], ["O", 0.7773, 0.3094, 0.9011], ["O", 0.1736, 0.5351, 0.6993], ["Al", 0.6795, 0.4215, 0.8233], ["N", 0.3568, 0.1685, 0.6559], ["O", 0.9298, 0.6403, 0.9057], ["Al", 0.3852, 0.1051, 0.8269], ["O", 0.8535, 0.416, 0.7022], ["Hf", 0.1755, 0.6966, 0.6713], ["Al", 0.8723, 0.1796, 0.8259], ["Hf", 0.8513, 0.0227, 0.9379], ["O", 0.1808, 0.3413, 0.9561], ["Al", 0.5058, 0.4747, 0.7299], ["O", 0.7956, 0.2238, 0.7989], ["O", 0.5971, 0.8653, 0.7759], ["O", 0.3423, 0.6533, 0.9592], ["O", 0.9813, 0.1189, 0.8086], ["O", 0.5651, 0.7151, 0.9045], ["O", 0.5658, 0.7823, 0.8407], ["O", 0.7053, 0.9084, 0.6942], ["Al", 0.3771, 0.0011, 0.8906], ["Hf", 0.9653, 0.9477, 0.7815], ["O", 0.6585, 0.8254, 0.6435], ["O", 0.0334, 0.0193, 0.6459], ["Hf", 0.3837, 0.7798, 0.8474], ["Al", 0.7861, 0.476, 0.8929], ["O", 0.951, 0.3264, 0.8534], ["Hf", 0.4136, 0.8688, 0.7794], ["Hf", 0.096, 0.6858, 0.9293], ["N", 0.3435, 0.9168, 0.8213], ["O", 0.4962, 0.64, 0.7025], ["Al", 0.665, 0.9713, 0.6627], ["O", 0.1615, 0.3276, 0.6528], ["O", 0.6302, 0.3165, 0.6498], ["N", 0.4862, 0.5041, 0.6521], ["Hf", 0.6912, 0.6708, 0.9352], ["Hf", 0.6536, 0.1578, 0.9354], ["O", 0.7939, 0.1443, 0.9627], ["O", 0.827, 0.8142, 0.8609], ["O", 0.3346, 0.319, 0.9099], ["O", 0.9434, 0.1886, 0.9122], ["Hf", 0.4883, 0.3276, 0.935], ["Hf", 0.5746, 0.6815, 0.7996], ["Al", 0.5115, 0.3647, 0.6687], ["Al", 0.1893, 0.4992, 0.9443], ["Al", 0.1459, 0.7898, 0.825], ["O", 0.6774, 0.0002, 0.9128], ["Hf", 0.2608, 0.2288, 0.8703], ["N", 0.3112, 0.1531, 0.9571], ["O", 0.0267, 0.8209, 0.8033], ["O", 0.7824, 0.0749, 0.8581], ["Al", 0.5463, 0.248, 0.7722], ["O", 0.8394, 0.9301, 0.7453], ["N", 0.6272, 0.5526, 0.8175], ["Al", 0.1421, 0.8077, 0.7372], ["O", 0.8377, 0.4978, 0.8022], ["O", 0.1724, 0.6406, 0.8412], ["O", 0.8392, 0.6822, 0.9605], ["Al", 0.1741, 0.0197, 0.6658], ["O", 0.6406, 0.3035, 0.9601], ["N", 0.6603, 0.8271, 0.9573], ["O", 0.0234, 0.0564, 0.9596], ["O", 0.7702, 0.4962, 0.8561], ["Al", 0.1192, 0.4548, 0.8427], ["Al", 0.8635, 0.2246, 0.8839], ["Al", 0.4563, 0.028, 0.7268], ["N", 0.1117, 0.0843, 0.8959], ["O", 0.1851, 0.5839, 0.9123], ["Hf", 0.0156, 0.8751, 0.8905], ["O", 0.5433, 0.251, 0.8111], ["Hf", 0.2553, 0.1638, 0.7305], ["O", 0.4754, 0.8811, 0.7303], ["O", 0.0506, 0.52, 0.9605], ["O", 0.5692, 0.6262, 0.754], ["Hf", 0.6889, 0.8718, 0.8756], ["O", 0.3132, 0.643, 0.6502], ["N", 0.5193, 0.9901, 0.6508], ["O", 0.0019, 0.5657, 0.651], ["O", 1.0, 0.441, 0.7534], ["O", 0.1491, 0.1301, 0.7659], ["N", 0.6331, 0.4704, 0.701], ["Hf", 0.4903, 0.8134, 0.9317], ["O", 0.7875, 0.8133, 0.8019], ["Hf", 0.1965, 0.5433, 0.7739], ["O", 0.5264, 0.5002, 0.9595], ["Hf", 0.8672, 0.5934, 0.6849], ["O", 0.84, 0.8584, 0.9134], ["Al", 0.6804, 0.3377, 0.7163], ["O", 0.9903, 0.2576, 0.7068], ["N", 0.0904, 0.0551, 0.6993], ["Al", 0.9429, 0.9022, 0.7189], ["Hf", 0.3191, 0.496, 0.6787], ["O", 0.278, 0.421, 0.7704], ["N", 0.5513, 0.1701, 0.7031], ["O", 0.8252, 0.7495, 0.7003], ["O", 0.1801, 0.8683, 0.6506], ["Al", 0.1773, 0.1843, 0.9352], ["Al", 0.0042, 0.4162, 0.7155], ["O", 0.2627, 0.1622, 0.822], ["Hf", 0.6233, 0.8218, 0.7349], ["N", 0.2237, 0.3661, 0.8461], ["Al", 0.8552, 0.3781, 0.7795], ["O", 0.6501, 0.4841, 0.9117], ["O", 0.7092, 0.3348, 0.7546], ["Hf", 0.6572, 0.6929, 0.6733], ["O", 0.3782, 0.1207, 0.8645], ["N", 0.474, 0.9783, 0.9556], ["O", 0.085, 0.4162, 0.805], ["O", 0.7949, 0.6486, 0.6487], ["N", 0.0608, 0.7103, 0.7032], ["O", 0.3391, 0.3604, 0.708], ["Al", 0.3036, 0.9837, 0.9465], ["O", 0.4864, 0.1511, 0.9141], ["Hf", 0.8418, 0.6973, 0.8292], ["Hf", 0.187, 0.2792, 0.8039], ["Hf", 0.0052, 0.1613, 0.6739], ["O", 0.4696, 0.0691, 0.7653], ["O", 0.0211, 0.8591, 0.7475], ["N", 0.2092, 0.8922, 0.9112]]}, "definitions": "The barrier for holes is the channel's valence edge less the insulator's, and that for electrons is the insulator's conduction edge less the channel's. By our own rule, the glass's valence edge passes over one filled level for every 20 anions, which in oxides usually puts it 0.2 to 0.7 eV under the highest, and with nitrogen can put it further. Its conduction edge passes over up to as many empty levels that are spread over fewer than ten atoms.", "run_times": ["r²SCAN and HSE06 on the channel's crystal (4 atoms): 11 s on 16 vCPUs (Intel Xeon).", "melt, quench and vibrations of the glass with PET-MAD, 6 runs (114 atoms): 3,104 to 4,281 s each on 4 vCPUs (AMD EPYC).", "r²SCAN relaxation of the glass in the DFT code, 6 runs (114 atoms): 205 to 747 s each on 16 vCPUs (Intel Xeon).", "levels of the glass in the DFT code, once with HSE06 and twice with dielectric-dependent PBE0, 6 runs (114 atoms): 409 to 640 s each on 16 vCPUs (AMD EPYC).", "melt and quench of the insulator on the channel with PET-MAD, 10 runs (295 atoms): 1,463 to 2,541 s each on 16 vCPUs (AMD EPYC).", "r²SCAN relaxation of the stack in the DFT code, 10 runs (385 atoms): 346 to 1,913 s each on 16 vCPUs (AMD EPYC, Intel Xeon)."]}